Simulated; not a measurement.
{"formula": "La2IrGa10", "space_group": "I4/mmm", "property": "surface energy and work function", "of": {"face": "(0 0 1)", "termination": "half a plane of Ga, with Ga at 1.40 Å beneath it as cut"}, "method": {"name": "r²SCAN on a slab", "program": "dft", "known_error": "In our r²SCAN tests, work functions were 0.2 eV too low on average and up to 0.7 (37 faces of 16 crystals), and five elements' mean surface energies within 21% of measurement; compounds' are untested."}, "notes": ["The surface stress is rough: in our test on one face of a metal, it went from 0.8 to 1.9 N/m with the mesh and the thickness.", "The cut leaves half of one plane on each side, and a face that ends in a whole plane can have very different values.", "The cut breaks 31.5 Ga–Ga (2.59 to 3.09 Å) and 21.0 La–Ga (3.60 Å) bonds per nm², for the two new faces together.", "The slab is bare and stoichiometric. A learned potential (PET-OMat) chose its cut and starting positions, from which r²SCAN relaxed it. A reconstruction may have been missed, and no other thickness was tried.", "The values leave out spin–orbit coupling."], "caution": "Some of these results are doubtful; see the notes after them.", "values": {"surface_energy_J_per_m2": 1.2, "work_function_eV": 4.23, "tensile_surface_stress_averaged_over_directions_N_per_m": 1.1, "outer_atoms_move_out_from_slab_middle_A": {"Ga": {"least": -0.81, "greatest": -0.7}}}, "structure": {"cell": {"a": 4.366, "c": 26.579}, "sites": [["La", "4e", 0, 0, 0.1423], ["Ir", "2a", 0, 0, 0], ["Ga", "4d", 0, 0.5, 0.25], ["Ga", "4e", 0, 0, 0.3026], ["Ga", "4e", 0, 0, 0.3943], ["Ga", "8g", 0, 0.5, 0.0496]], "relaxed_in": "r²SCAN", "starting_structure": "a guess, made by putting other elements into another crystal's structure, and relaxing or resizing it with learned potentials", "slab": {"atoms": 26, "thickness_A": 13.3, "surface_cell": {"a": 4.37, "b": 8.73, "gamma": 90.0}}}, "ground_state": {"method": "r²SCAN", "program": "dft", "energy_above_hull_meV_per_atom": 0, "magnetic_order": "none"}, "notes_on_the_results": {"notes": ["Relaxing moves Ga atoms by up to 1.6 Å, so the values are of a face that has rearranged, and may no longer end as it was cut.", "Another cut of this face gives 1.02 J/m², as the mean of its two sides."]}, "run_times": {"this_property": ["The learned potential PET-OMat, first guess at the structure, which DFT may not use (13 atoms): 12 s on 4 vCPUs (AMD EPYC).", "The learned potential PET-OMat, screening and relaxations of candidate slabs, 4 runs: from 63 s (at most 112 atoms, 1 face) to 7.0 min (at most 112 atoms, 12 faces) on 16 vCPUs (AMD EPYC), summing to 12 min.", "r²SCAN relaxation in a fixed cell, 4 runs (cell with vacuum): from 38 s (26 atoms, 45 k-points, 6 steps) to 2.5 min (65 atoms, 18 k-points, 6 steps) on 16 vCPUs (Intel Xeon), summing to 7.2 min.", "r²SCAN single point, 7 runs: from 48 s (39 atoms, 52 k-points, cell with vacuum) to 3.8 min (65 atoms, 36 k-points, cell with vacuum) on 16 vCPUs, summing to 10 min.", "Together these used 7.8 vCPU-hours.", "These runs were for 4 cuts of its faces together."]}}